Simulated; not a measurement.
{"formula": "Mg3Cu", "space_group": "Pnma", "property": "Bader charges", "method": {"name": "r²SCAN, with Bader's analysis of the density", "program": "our DFT code", "known_error": "In our tests on over 100 crystals, our DFT code's and VASP's mean charges of an element differed by 0.01 e in the median, and by about 0.3 e at most, in perchlorates, where our DFT code's match a calculation with all the electrons."}, "notes": ["A Bader charge is not an oxidation state: in a salt it's usually smaller, and in an alloy it also counts how the atoms share the space.", "Our own script averages the atoms' charges, and gives any maximum of the density on a bond between two like atoms of a non-metal or metalloid to those atoms.", "Electrons between the atoms, as in an electride, count as an atom's unless the density has a maximum there."], "values": {"mean_charges_e": {"Mg": 1.32, "Cu": -3.95}, "mean_basin_volumes_Å3": {"Mg": 9.2, "Cu": 49.8}}, "structure": {"cell": {"a": 7.309, "b": 8.123, "c": 5.224}, "sites": [["Mg", "4c", 0.0282, 0.25, 0.1041], ["Mg", "8d", 0.1704, 0.0601, 0.6209], ["Cu", "4c", 0.3732, 0.25, 0.9208]], "relaxed_in": "r²SCAN", "starting_structure": "a calculated one from the Alexandria database"}, "ground_state": {"method": "r²SCAN", "program": "our DFT code", "energy_above_hull_meV_per_atom": 34, "magnetic_order": "none"}, "notes_on_the_results": {"notes": ["The remaining notes are on the crystal's structure and ground state.", "Another structure of this formula, one built by analogy with a form of Mg₃Au, in space group P-3c1, lies 6 meV per atom below the crystal."]}, "run_times": {"this_property": ["Our DFT code, r²SCAN single point with Bader charges (16 atoms, 280 k-points): 15 s on 16 vCPUs (AMD EPYC)."]}}